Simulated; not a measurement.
{"formula": "C17H14CoN2O4", "space_group": "P-1", "property": "effective masses", "method": {"name": "r²SCAN+rVV10 without spin–orbit coupling or phonons, as the bare bands' conductivity masses, averaged over each edge's carriers at 300 K", "program": "The DFT code and BoltzTraP2 26.3.1", "known_error": "We have no test on magnets or on bands as narrow as its holes', whose masses depend strongly on the functional, and whose real carriers often hop as small polarons."}, "notes": ["A carrier's mass is the harmonic mean over directions.", "The distance to the next band is the least at one k-point, among the states within 0.1 eV of the edge.", "A density-of-states mass is that of one band with both spins which would hold as many carriers.", "The moments are held in their order, which a real crystal may have lost at 300 K. Another order, even of nearly the same energy, can halve or double a heavy mass.", "Values are capped at 50 mₑ. A heavier mass is only rough, and the interpolation's noise can make it far too light.", "The remaining notes are on the crystal's structure and ground state.", "Without a U, the gap in r²SCAN+rVV10 of a compound with moments on an open d shell can be several times too narrow.", "r²SCAN+rVV10 can choose the wrong magnetic order, or give one to a crystal that really has none."], "caution": "Some of these results are doubtful; see the notes after them.", "structure": {"cell": {"a": 6.745, "b": 9.352, "c": 10.883, "alpha": 87.63, "beta": 89.48, "gamma": 88.82}, "sites": [["N", "2i", 0.231, 0.1687, 0.4032], ["N", "2i", 0.2451, 0.0718, 0.178], ["H", "2i", 0.1185, 0.224, 0.9883], ["H", "2i", 0.105, 0.4042, 0.603], ["H", "2i", 0.1442, 0.4314, 0.4418], ["H", "2i", 0.1474, 0.0854, 0.8827], ["H", "2i", 0.2249, 0.1807, 0.7095], ["H", "2i", 0.2586, 0.9147, 0.6941], ["H", "2i", 0.2824, 0.4815, 0.9437], ["H", "2i", 0.293, 0.407, 0.7974], ["H", "2i", 0.2687, 0.8492, 0.9441], ["H", "2i", 0.2968, 0.7059, 0.5566], ["H", "2i", 0.2998, 0.6677, 0.1154], ["H", "2i", 0.3088, 0.6151, 0.3452], ["H", "2i", 0.3475, 0.4257, 0.5431], ["H", "2i", 0.3559, 0.181, 0.931], ["Co", "2i", 0.2171, 0.2813, 0.2354], ["C", "2i", 0.0975, 0.587, 0.8094], ["C", "2i", 0.2026, 0.38, 0.5258], ["C", "2i", 0.2226, 0.2223, 0.5146], ["C", "2i", 0.2144, 0.1359, 0.9602], ["C", "2i", 0.2334, 0.1319, 0.6211], ["C", "2i", 0.2528, 0.9862, 0.6129], ["C", "2i", 0.2444, 0.0275, 0.0631], ["C", "2i", 0.2507, 0.0249, 0.3935], ["C", "2i", 0.262, 0.9278, 0.4957], ["C", "2i", 0.2873, 0.5077, 0.8448], ["C", "2i", 0.2591, 0.973, 0.2722], ["C", "2i", 0.268, 0.8816, 0.0386], ["C", "2i", 0.2781, 0.8245, 0.2555], ["C", "2i", 0.285, 0.7805, 0.1335], ["C", "2i", 0.2829, 0.7783, 0.4765], ["C", "2i", 0.2907, 0.7285, 0.3605], ["C", "2i", 0.4691, 0.5931, 0.8125], ["O", "2i", 0.0597, 0.482, 0.2033], ["O", "2i", 0.0953, 0.7222, 0.7949], ["O", "2i", 0.4398, 0.3432, 0.1053], ["O", "2i", 0.469, 0.3998, 0.2973]], "relaxed_in": "r²SCAN+rVV10", "starting_structure": "a measured one from the Crystallography Open Database"}, "values": {"electron_mass_mₑ": 2.5, "electron_masses_by_direction_mₑ": {"at 14° from the normal to the ab plane": 1.2, "at 14° from a": 3.3, "normal to the ac plane": 38}, "electron_density_of_states_mass_mₑ": 2.5, "effective_density_of_conduction_states_at_300_K_per_cm3": 1e+20, "conduction_bottom_at": "Γ", "distance_to_the_next_conduction_band_of_its_spin_eV": 0.03, "distance_to_the_conduction_bottom_of_the_other_spin_eV": 0.04, "hole_mass_mₑ": "over 50", "hole_masses_by_direction_mₑ": {"at 31° from the normal to the bc plane": "over 50", "at 18° from [110]": "over 50", "at 16° from [1−11]": "over 50"}, "hole_density_of_states_mass_mₑ": 12, "effective_density_of_valence_states_at_300_K_per_cm3": 1e+21, "valence_top_at": "Γ", "distance_to_the_next_valence_band_of_its_spin_eV": 0.01, "distance_to_the_valence_top_of_the_other_spin_eV": 0.52}, "ground_state": {"method": "r²SCAN+rVV10", "program": "dft", "energy_above_hull_meV_per_atom": 151, "magnetic_order": "ferromagnetic", "kind_of_order_is_decided_in_this_method": false}, "notes_on_the_results": {"notes": ["Holes, whose edge lies at Γ: 80 mₑ at 31° from the normal to the bc plane, 97 at 18° from [110] and 140 at 16° from [1−11], with a harmonic mean of 100. Their density-of-states mass, that of one band with both spins which would hold as many carriers as all their valleys do, is 12.0 mₑ. At the edge's own wavevector, the next band of its spin lies 0.03 eV lower. Among the states within 0.1 eV of the edge, that vertical distance falls to about 0.01 eV. The other spin's edge lies about 0.52 eV lower.", "The gap of these bands, 1.76 eV, is well under HSE06's, 3.22, but HSE06 can overstate the gaps of such compounds, so either may be the nearer.", "The remaining notes are on the crystal's structure and ground state.", "Its volume ends 6% smaller than in the measured structure from which it began. The calculation leaves out thermal and zero-point expansion.", "The magnetic order is undecided, since the lowest states are too close to rank with confidence."]}, "run_times": {"this_property": ["r²SCAN+rVV10 single point with band energies, 5 runs (76 atoms, 60 k-points, spin-polarised): from 79 s (bands at 38 k-points) to 4.2 min (bands at 320 k-points) on 16 vCPUs (AMD EPYC), summing to 15 min.", "BoltzTraP2, band interpolation and Boltzmann transport (76 atoms, 11 bands, 550 irreducible k-points): 4 s on 4 vCPUs (Intel Xeon).", "Together these used 4.0 vCPU-hours."]}}